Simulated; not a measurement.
{"formula": "InSnSb", "space_group": "P6_3mc", "property": "Bader charges", "method": {"name": "r²SCAN+rVV10, with Bader's analysis of the density", "program": "our DFT code", "known_error": "In our tests on over 100 crystals, our DFT code's and VASP's mean charges of an element differed by 0.01 e in the median, and by about 0.3 e at most, in perchlorates, where our DFT code's match a calculation with all the electrons."}, "notes": ["A Bader charge is not an oxidation state: in a salt it's usually smaller, and in an alloy it also counts how the atoms share the space.", "Our own script averages the atoms' charges, and gives any maximum of the density on a bond between two like atoms of a non-metal or metalloid to those atoms.", "Electrons between the atoms, as in an electride, count as an atom's unless the density has a maximum there.", "The values leave out spin–orbit coupling."], "structure": {"cell": {"a": 4.259, "c": 11.133}, "sites": [["In", "2b", "1/3", "2/3", 0], ["Sn", "2b", "1/3", "2/3", 0.3216], ["Sb", "2a", 0, 0, 0.1685]], "relaxed_in": "r²SCAN+rVV10", "starting_structure": "a calculated one from the Alexandria database"}, "values": {"mean_charges_e": {"In": 0.31, "Sn": 0.19, "Sb": -0.5}, "mean_basin_volumes_Å3": {"In": 26.0, "Sn": 27.9, "Sb": 33.6}}, "ground_state": {"method": "r²SCAN+rVV10", "program": "our DFT code", "energy_above_hull_meV_per_atom": 125, "magnetic_order": "none"}, "run_times": {"this_property": ["Our DFT code, r²SCAN+rVV10 single point with Bader charges (6 atoms, 720 k-points): 24 s on 4 vCPUs (AMD EPYC)."]}}